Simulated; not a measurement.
{"formula": "MnIrSn", "space_group": "F-43m", "property": "relaxed structure and ground state", "method": {"name": "LAK", "program": "VASP 6.6.1", "in_general": "The crystal is relaxed with density functional theory in VASP, a plane-wave PAW code, using LAK, a meta-GGA functional, with spin. DFT starts from a learned potential's guess (PET-MAD or PET-OMat) where that lies near the starting structure, and from the starting structure too where the guess goes far. A few collinear magnetic orders are tried wherever a moment survives, and the relaxation keeps the starting symmetry unless such an order lowers it. All this is at 0 K, for perfectly ordered crystals, without zero-point energy, spin–orbit coupling, a Hubbard U or long-range dispersion forces. VASP gives the energies, forces and stresses, and our own optimiser moves the atoms and the cell, with the stress corrected for the finite cutoff."}, "caution": "Some of these results are doubtful; see the notes after them.", "structure": {"cell": {"a": 6.239}, "sites": [["Mn", "4a", 0, 0, 0], ["Ir", "4c", 0.25, 0.25, 0.25], ["Sn", "4b", 0.5, 0.5, 0.5]], "relaxed_in": "LAK", "starting_structure": "a calculated one from the Open Quantum Materials Database", "before_relaxation": {"space_group": "F-43m", "cell": {"a": 6.149}, "sites": [["Mn", "4a", 0, 0, 0], ["Ir", "4c", 0.25, 0.25, 0.25], ["Sn", "4b", 0.5, 0.5, 0.5]]}}, "values": {"volume_Å3_per_atom": 20.24, "density_g_per_cm3": 10.01, "formation_energy_eV_per_atom": -0.361, "band_gap_eV": 0.0, "magnetic_order": "antiferromagnetic", "net_spin_moment_μB_per_formula_unit": 0.0, "largest_atomic_spin_moment_μB": 4.04}, "notes_on_the_results": {"notes": ["Relaxed MnIrSn: space group F-43m, 3 atoms in the primitive cell, 20.24 Å³ per atom, 10.01 g/cm³", "Neighbours: Mn has 4 Ir at 2.70 Å and 6 Sn at 3.12 Å. Ir has 4 Mn at 2.70 Å and 4 Sn at 2.70 Å. Sn has 4 Ir at 2.70 Å and 6 Mn at 3.12 Å.", "Formation energy: −0.361 eV per atom, from antiferromagnetic δ-Mn (space group Im-3m, not its usual form), fcc Ir (space group Fm-3m) and grey Sn (space group Fd-3m).", "Magnetism: antiferromagnetic, with no net moment. Spins are opposed in half of the Mn–Mn pairs at 4.41 Å and in all at 6.24 Å. The spins form alternating (111) layers, 3.6 Å apart. The moments within atomic spheres, whose radii are about 0.4 of each atom's shortest bond and so grow with it, are Mn ±4.04, Ir ±0.08 μB.", "This is the lowest state found from six collinear starts. On the structure relaxed from parallel spins, rougher runs with fewer k-points give the states these energies in meV per Mn, by the share of Mn–Mn pairs that are opposed: this order (half at 4.42 Å and all at 6.25 Å), −201; 2/3 at 4.42 Å and 1/3 at 6.25 Å, −184; 2/3 at 4.42 Å and none at 6.25 Å, −178; 7/12 at 4.42 Å and half at 6.25 Å, −159; parallel, 0. With each relaxed and with the full k-points, this state lies 214 meV per Mn below parallel spins. The list leaves out further states, from −112 up.", "This order shifts atoms by up to 0.04 Å, which is averaged out in the structure above.", "Band gap (LAK): none, so it is a metal. The density of states at the Fermi level, averaged over about 0.1 eV, is 0.39 per eV per atom.", "With the PAW file Sn_sv_GW, LAK's forces can be rough on this run's grid, so the atoms' positions and the cell may be slightly off."], "on_the_method": {"caveats": ["With the PAW file Sn_sv_GW, LAK's forces can be rough on this run's grid, so the atoms' positions and the cell may be slightly off."]}}, "run_times": {"this_calculation": ["The learned potential PET-OMat, first guess at the structure, which DFT may not use (3 atoms): 10 s on 4 vCPUs (AMD EPYC).", "VASP, LAK single point, 9 runs (spin-polarised, light settings): from 62 s (3 atoms, 5×5×5 k-mesh) to 25 min (12 atoms, 128 k-points) on 4 vCPUs, summing to 61 min.", "VASP, LAK single point, 3 runs (spin-polarised): from 6.3 min (6 atoms, 392 k-points) to 13 min (12 atoms, 108 k-points, light settings) on 16 vCPUs, summing to 32 min.", "The learned potential PET-OMat, finite-difference Hessian to precondition DFT's relaxation, 3 runs: from 9 s (3 atoms) to 16 s (6 atoms) on 4 vCPUs, summing to 41 s.", "VASP, LAK relaxation (3 atoms, 7×7×7 k-mesh, spin-polarised, 4 steps): 5.7 min on 4 vCPUs (AMD EPYC).", "VASP, LAK relaxation, 2 runs (spin-polarised): 14 min (3 atoms, 12×12×12 k-mesh, 3 steps) and 20 min (6 atoms, 196 k-points, 6 steps) on 16 vCPUs (AMD EPYC).", "VASP, LAK single point with band energies (6 atoms, 392 k-points, bands at 98 k-points, spin-polarised): 10 min on 16 vCPUs (AMD EPYC).", "Together these used 25 vCPU-hours."]}}